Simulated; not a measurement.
{"formula": "Hf3NbFe2", "space_group": "P4/mmm", "property": "relaxed structure and formation energy", "method": {"name": "r²SCAN", "program": "our DFT code", "known_error": "On magnetic metals in our tests, it missed measured formation enthalpies by 0.08 eV per atom and volumes by 2% on average. Its competing phases and elements may have used any of our builds. Put on one zero, their energies agreed within 0.13 meV per atom in nine of ten, but about one magnetic run in fifty ended in another state."}, "notes": ["A learned potential took the relaxation's first steps, and DFT finished it. No distortion of lower symmetry was looked for, except any that an order of spins or orbitals brings, so the crystal may be unstable against one.", "The values with spin–orbit coupling rest on a further run, with no atom moved and the spins started along c. All the others leave it out. In our tests on six compounds, our DFT code and VASP differed by 0.01 eV per atom on average in the coupling's effect on the formation energy.", "The hull is built from a list of measured and predicted phases of these elements, in the same method. Most of those were relaxed by a learned potential and then loosely by DFT, which in a few left the potential's cell as it was.", "In our tests the cohesive energies of 22 transition metals missed by 0.4 eV per atom on average, and a compound carries its elements' errors in proportion.", "The states at the Fermi level are averaged over about 0.1 eV.", "A label such as Hf1 counts that element's sites, in the structure's order.", "The formation energy is relative to hcp Hf, bcc Nb and ferromagnetic bcc Fe.", "Our list of phases has no other structure of this formula, so none was compared.", "r²SCAN puts the magnetic metals Cr, Fe and Co too low in energy beside many of their compounds, so one that has been made can seem unstable, most of all where that element is among its competing phases. In our tests, the formation energies of CoSb, Co₂P, Zr₂Co, HfCo₂, FeGe, FeSi and Cr₃Si lay about 0.1 to 0.2 eV per atom above measured ones, but those of Pt's alloys with Cr or Fe (CrPt₃, FePt, FePt₃ and Fe₃Pt) lay about as far below.", "r²SCAN can give a metal moments that are too large, or that the real one lacks, and can choose the wrong order."], "values": {"formation_energy_eV_per_atom": -0.043, "energy_above_hull_meV_per_atom": 85, "cohesive_energy_eV_per_atom": 5.85, "band_gap_eV": 0.0, "states_at_fermi_level_per_eV_per_atom": 0.58, "unenhanced_sommerfeld_coefficient_mJ_per_K2_per_mol_of_atoms": 1.36, "density_g_per_cm3": 12.0, "volume_Å3_per_atom": 17.07, "magnetic_order": "antiferromagnetic", "kind_of_order_is_decided_in_this_method": true, "net_moment_μB_per_formula_unit": 0.0, "formation_energy_with_spin_orbit_eV_per_atom": -0.053, "band_gap_with_spin_orbit_eV": 0.0, "states_at_fermi_level_with_spin_orbit_per_eV_per_atom": 0.61, "dimensions_of_bonding": 3, "is_polar": false, "nearest_neighbours_Å": {"Hf–Fe": 2.7, "Hf–Nb": 3.02}, "neighbours": {"Hf1": "8 Fe at 2.74 Å and 6 Hf (2 at 3.09 and 4 at 3.17 Å)", "Hf2": "4 Fe at 2.70 Å, 4 Nb at 3.02 Å and 5 Hf (1 at 3.09 and 4 at 3.17 Å)", "Nb": "8 Hf at 3.02 Å and 4 Nb at 3.17 Å", "Fe": "8 Hf (4 at 2.70 and 4 at 2.74 Å) and 5 Fe (1 at 3.14 and 4 at 3.17 Å)"}, "shortest_distances_of_other_pairs_Å": {"Nb–Fe": 3.54}, "lowest_mixture_of_other_formulas": [{"formula": "HfFe2", "space_group": "Fd-3m", "share_of_atoms": 0.5, "formation_energy_eV_per_atom": -0.256, "structure_is_from": "the Materials Project"}, {"formula": "Hf", "share_of_atoms": 0.333}, {"formula": "Nb", "share_of_atoms": 0.167}], "energy_above_that_mixture_meV_per_atom": 85}, "structure": {"cell": {"a": 3.165, "c": 10.225}, "sites": [["Hf", "1a", 0, 0, 0], ["Hf", "2g", 0, 0, 0.302], ["Nb", "1d", 0.5, 0.5, 0.5], ["Fe", "2h", 0.5, 0.5, 0.1538]], "relaxed_in": "r²SCAN", "before_relaxation": {"source": "a calculated one from the Alexandria database", "space_group": "P4/mmm", "cell": {"a": 3.151, "c": 10.278}, "sites": [["Hf", "1a", 0, 0, 0], ["Hf", "2g", 0, 0, 0.3042], ["Nb", "1d", 0.5, 0.5, 0.5], ["Fe", "2h", 0.5, 0.5, 0.1529]]}}, "run_times": {"relaxation_and_ground_state": ["The learned potential PET-OMat, first guess at the structure, which DFT may not use (6 atoms): 11 s on 4 vCPUs (Intel Xeon).", "Our DFT code, r²SCAN single point, 18 runs: from 9 s (6 atoms, 486 k-points, light settings) to 56 s (6 atoms, 864 k-points, spin-polarised) on 4 vCPUs (AMD EPYC), summing to 8.5 min.", "Our DFT code, r²SCAN single point, 6 runs (spin-polarised): from 17 s (12 atoms, 256 k-points, light settings) to 51 s (24 atoms, 128 k-points, light settings) on 16 vCPUs (AMD EPYC), summing to 2.8 min.", "Our DFT code, r²SCAN relaxation, 5 runs (spin-polarised): from 16 s (6 atoms, 392 k-points, 4 steps) to 61 s (24 atoms, 108 k-points, 4 steps) on 16 vCPUs (AMD EPYC), summing to 2.3 min.", "Our DFT code, r²SCAN relaxation (6 atoms, 392 k-points, 5 steps): 15 s on 4 vCPUs (AMD EPYC).", "Our DFT code, r²SCAN single point, 4 runs (spin-polarised, light settings): from 32 s (6 atoms, 400 k-points) to 1.7 min (12 atoms, 243 k-points) on 4 vCPUs (AMD EPYC), summing to 4.6 min.", "Our DFT code, r²SCAN single point with band energies (12 atoms, 484 k-points, bands at 126 k-points, spin-polarised): 69 s on 16 vCPUs (AMD EPYC).", "Our DFT code, r²SCAN single point with density of states (12 atoms, 98 k-points, 784-point k-mesh for the density of states, spin-polarised): 19 s on 16 vCPUs (AMD EPYC).", "Our DFT code, r²SCAN+SOC single point with density of states (12 atoms, 98 k-points, 784-point k-mesh for the density of states): 60 s on 16 vCPUs (AMD EPYC).", "Together these used 2.9 vCPU-hours."]}}